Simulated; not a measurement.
{"formula": "Cs2CuCl4", "space_group": "Pnma", "property": "the elastic constants, and the bulk, shear and Young's moduli", "method": {"name": "small strains, starting from the crystal as relaxed in PBE", "program": "our DFT code", "run_in": "PBE", "as_run": ["Our DFT code strained the relaxed crystal, in PBE."], "in_general": "The cell is strained slightly along each independent direction, its atoms are relaxed, and the elastic constants are read from the stresses, in the ground state's own method and magnetic order. The moduli are Hill's means for a dense polycrystal at 0 K. They say how a perfect crystal gives at first, and nothing of when it yields or breaks. Our DFT code, VASP or ABINIT gives the forces and stresses, and our own scripts fit the constants to them. Outside our DFT code they also relax the atoms, and they correct VASP's stress for its cutoff."}, "notes": ["Our DFT code strained the relaxed crystal, in PBE."], "caution": "Some of these results are doubtful; see the notes after them.", "structure": {"cell": {"a": 10.077, "b": 7.806, "c": 12.525}, "sites": [["Cs", "4c", 0.0133, 0.25, 0.1742], ["Cs", "4c", 0.1347, 0.25, 0.5994], ["Cu", "4c", 0.2294, 0.25, 0.9156], ["Cl", "4c", 0.0096, 0.25, 0.8751], ["Cl", "4c", 0.3466, 0.25, 0.071], ["Cl", "8d", 0.2176, 0.015, 0.3596]], "relaxed_in": "PBE", "starting_structure": "a measured one from the Crystallography Open Database"}, "values": {"bulk_modulus_in_GPa": null, "shear_modulus_in_GPa": null, "Young's_modulus_in_GPa": null}, "notes_on_the_results": {"notes": ["Stiffness: a strain of about 1% moves atoms by up to 0.16 Å, too far for the stresses to be taken as linear in it, so there are no reliable elastic constants. The crystal is very soft along that motion, or unstable. Atoms of the site Cl2 move furthest, one of them roughly along b, under the strain ε₃ = −1%, ε₄ = −1.5% (x along a and y in the plane of a and b).", "A linear fit to the stresses all the same gives, in GPa, C₁₁ = 15.3, C₁₂ = 6.2, C₁₃ = 9.1, C₂₂ = 17.9, C₂₃ = 6.9, C₃₃ = 16.2, C₄₄ = −3.9, C₅₅ = 4.1, C₆₆ = 1.2 (atoms relaxed under strains of about 1%, x along a and y in the plane of a and b, averaged over magnetic domains). By those the crystal would be mechanically unstable. These numbers may be far off, and don't count as results."]}, "run_times": {"this_calculation": ["Our DFT code, PBE relaxation in a fixed cell for the elastic constants, 9 runs (56 atoms, 36 k-points, spin-polarised): from 3.0 min (4 steps) to 15 min (7 steps) on 16 vCPUs, summing to 62 min."]}}